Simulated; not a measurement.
{"formula": "AcMgPtZn2", "space_group": "Imm2", "property": "orbital make-up of the electronic states", "method": {"name": "r²SCAN, with Löwdin's projections of the states", "program": "our DFT code", "known_error": "In our tests on 61 crystals, our DFT code and VASP agreed within 0.05 eV on a centre and 1 point on a share nine times in ten, but another choice of orbitals often changes a share by 10 to 60% of itself, and typically moves a centre by 0.1 eV, or by 0.3 for an early metal's d and 0.7 for a metal's p."}, "notes": ["Our DFT code projects the states on free atoms' orbitals, made orthogonal by Löwdin's method, and our own script averages over energy, so counts and shares are approximate.", "A shell's centre is the mean energy of the middle 80% of its filled states, over all its element's atoms, and its marks are the means around their 10% and 90% points. Its count includes its share of the bonds, so a formally empty shell has one too.", "In our tests against measurement (in arXiv:1505.05245 and arXiv:2007.11150), r²SCAN put the d states of Zn and Cd 1.6 to 3.2 eV too high.", "Energies are from the Fermi level, and states are counted down to −12 eV, or −17 for Ac 6d and Zn 3d. A shell may have gaps between its marks, so its centre is a mean and needn't be a level. Weight in a distant band can pull a mark far out, and the centre too.", "Densities of states are of both spins, and are converged to about 5%, except beside narrow peaks and in dips. Those at the Fermi level are averaged over about 0.1 eV, so beside a steep edge they take in its tail.", "The d shell of Ac is wide enough to take in part of the neighbours' states, so its weight in the filled states and at the Fermi level can be too high.", "The f shell of Ac is empty in the free atom, so its count is mixed in from other states, and its weight in the filled states and at the Fermi level depends much on the projection.", "These states are calculated without spin–orbit coupling, which would split Pt 5d."], "caution": "Some of these results are doubtful; see the notes after them.", "values": {"filled_shells": {"Ac 6d": {"electrons_per_atom": 2.7, "centre_eV": -2.68, "lower_mark_eV": -6.0, "upper_mark_eV": -0.3}, "Ac 5f": {"electrons_per_atom": 0.6, "centre_eV": -2.46, "lower_mark_eV": -5.6, "upper_mark_eV": -0.3}, "Pt 5d": {"electrons_per_atom": 9.2, "centre_eV": -3.39, "lower_mark_eV": -4.3, "upper_mark_eV": -2.4}, "Zn 3d": {"electrons_per_atom": 10.0, "centre_eV": -7.41, "lower_mark_eV": -7.7, "upper_mark_eV": -7.1}}, "states_at_the_fermi_level_per_eV_per_atom": 0.53, "mean_states_per_eV_per_atom_in_ranges_from_the_fermi_level": {"−1.5 to 0 eV": 0.42, "−0.3 to 0 eV": 0.52, "0 to 0.3 eV": 0.54, "0 to 1.5 eV": 0.52}, "shares_at_the_fermi_level_percent": {"Ac 6d": 35, "Ac 5f": 8, "Pt 5d": 7, "Zn 3d": 1, "the rest": 50}, "states_at_the_fermi_level_per_eV_per_atom_of_its_element": {"Ac 6d": 0.93, "Ac 5f": 0.2, "Pt 5d": 0.19, "Zn 3d": 0.008}}, "structure": {"cell": {"a": 4.181, "b": 4.272, "c": 12.07}, "sites": [["Ac", "2a", 0, 0, 0], ["Mg", "2b", 0, 0.5, 0.2407], ["Pt", "2a", 0, 0, 0.6], ["Zn", "2a", 0, 0, 0.3814], ["Zn", "2b", 0, 0.5, 0.7423]], "relaxed_in": "r²SCAN", "starting_structure": "a calculated one from the Alexandria database"}, "ground_state": {"method": "r²SCAN", "program": "our DFT code", "energy_above_hull_meV_per_atom": 40, "magnetic_order": "none"}, "notes_on_the_results": {"notes": ["Within 1.5 eV of the Fermi level the density of states, per eV and atom and averaged over about 0.1 eV, is highest (0.67) at +0.60 eV. It stays above half of that from −1.28 to +1.38 eV. Within 1.5 eV of the Fermi level it is lowest (0.25) at the upper end of that range.", "The rest of the states lies in shells that aren't named, such as most elements' outer s, or in no orbital, as between the atoms. At the Fermi level it is so large that the named shells are a poor description. Most metals' empty p shells aren't projected on, so their neighbours' counts and shares take in part of that weight."]}, "run_times": {"this_property": ["Our DFT code, r²SCAN single point with density of states (5 atoms, 9×9×9 k-mesh, 17×17×17 k-mesh for the density of states): 61 s on 16 vCPUs (AMD EPYC)."]}}